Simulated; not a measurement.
{"material": "Pm-3m LaZn(100) on I4/mcm Fe₂B(001)", "family": "joints between two conductors", "design": {"substrate": "Fe2B", "film": "LaZn", "fit": 1}, "method": "One abrupt interface between two stoichiometric slabs in vacuum, at 0 K, with the film strained to the substrate. Indices are on the axes of each space group's standard setting. Each crystal was relaxed beforehand in r²SCAN+rVV10 in VASP. The learned potential PET-MAD ranked its faces and endings, and with D3 chose the arrangement, and but for magnetic metals and some other magnets set the film's thinning and inner displacements and each slab's far face, which DFT holds as they are. r²SCAN+rVV10 in our DFT code (PAW, 480 eV, dipole correction) relaxed up to 6 Å on each side of the interface, and the same atoms of each slab alone, for up to three pairs of endings. The values are those of the pair with the highest work of separation less the cost of its two cuts, which is the potential's less what the bare slabs gain in DFT.", "check_against_measurements": {"summary": "The works were compared with published values for 30 pairs. The 6 pairs of solid elements, whose values rest on estimated surface energies, were 0.27 J/m² off (root mean square), but the 24 of a metal on a carbide, nitride or boride, mostly measured as liquid drops and then raised by 28% (the median by which the solid metals' calculated surface energies exceed their liquids' measured surface tensions), were 1.3 J/m² too high on average, and their differences hardly beat predicting none (1.15 against 1.26 J/m²). The work functions of 41 faces, nearly all of elements, were 0.31 eV off, and 0.11 eV too low on average. Works between other compounds, and the distance, are unchecked. About a fifth of the library was added after this comparison: most of its magnets, ordered alloys and semimetals, every crystal of over 24 atoms, and those with Pr, Nd or a noble gas.", "properties": {"work of separation": {"bar": "missed, with an error in a change of 1.18 J/m², against a bar of 0.45 and 1.44 for predicting no change", "least_change_taken_as_resolved": "1.45 J/m²"}, "contact potential": {"bar": "missed, with an error in a change of 0.41 eV, against a bar of 0.30 and 0.82 for predicting no change", "least_change_taken_as_resolved": "0.45 eV"}}}, "warnings": ["Nothing tests how far the two crystals would react in time, or whether this interface could be grown. Other faces, endings or oxygen contents can give very different values."], "substrate": {"formula": "Fe2B", "space_group": "I4/mcm", "lattice_lengths_A": [5.081, 5.081, 4.226], "face": "(001)", "cells_in_the_ending": 1, "outer_planes_before_relaxing": "B₂, Fe₄ at 1.1 Å, B₂ at 2.1 Å", "on_the_relaxed_bare_face": "each element's outermost atom lies at a depth of 0.0 Å for B and 0.7 Å for Fe", "bare_work_function_eV": 5.46}, "film": {"formula": "LaZn", "space_group": "Pm-3m", "lattice_lengths_A": [3.736, 3.736, 3.736], "face": "(100)", "cells_in_the_ending": 1, "outer_planes_before_relaxing": "La, Zn at 1.9 Å", "on_the_relaxed_bare_face": "each element's outermost atom lies at a depth of 0.0 Å for La and 1.8 Å for Zn", "note": "The lattice lengths are the unstrained crystal's, and the bare levels the strained film's.", "bare_work_function_eV": 3.16}, "fit": "2 cells of LaZn(100) on 1 of Fe₂B(001), with [01-1] along [010], in 25.8 Å² and 52 atoms; the film is strained by −3.8% and −3.8% in the plane and +5.4% along its normal", "values": {"work_of_separation_J_per_m2": 3.71, "shortest_distance_across_A": 2.9, "contact_potential_eV": -2.3}, "standard_errors": {}, "definitions": {"work_of_separation_J_per_m2": "The energy to part the interface into two relaxed slabs, with the film still strained.", "shortest_distance_across_A": "The shortest distance between an atom of the substrate and one of the film.", "contact_potential_eV": "The film's work function less the substrate's, on the bare faces that join."}, "search": ["the learned potential PET-MAD, with D3's dispersion, relaxed 48 placings of 6 pairs of endings, and has a work of separation of 4.70 J/m² for this one", "Fe₂B ends, before relaxing and in one cell of its face, in B₂, Fe₄ at 1.1 Å, B₂ at 2.1 Å", "LaZn ends, before relaxing and in one cell of its face, in La, Zn at 1.9 Å", "the potential has no spin, and was given Cr in place of Fe", "in the search, ferromagnetic Fe₂B kept its bulk's structure throughout"], "other_endings": ["in the same DFT with LaZn ending in Zn, La at 1.9 Å, which ranks 0.22 J/m² behind: contact potential −1.40 eV and work of separation 3.47 J/m², with a bare work function of 4.07 eV for LaZn and Zn–B nearest across (its joined cell's furthest atom, of Zn, moved 0.74 Å)", "in the same DFT with Fe₂B ending in Fe₄, B₂ at 1.1 Å, Fe₄ at 2.1 Å and LaZn ending in Zn, La at 1.9 Å, which ranks 1.16 J/m² behind: contact potential −0.69 eV and work of separation 3.32 J/m², with a bare work function of 4.76 eV for Fe₂B, a bare work function of 4.07 eV for LaZn and Zn–Fe nearest across (its joined cell's furthest atom, of Zn, moved 0.30 Å)"], "bonding": "shortest distance across 2.90 Å (La–Fe, the film's atom first); contacts within 1.17 times their covalent radii and 0.7 Å of both atoms' shortest: La–Fe 31.0 per nm² at 2.90–3.51 Å, La–B 31.0 per nm² at 3.05 Å", "structure": {"cell_A": [[5.081, 0.0, 0.0], [0.0, 5.081, 0.0], [0.0, 0.0, 40.32]], "symbols": "Fe Fe Fe Fe B B Fe Fe Fe Fe B B Fe Fe Fe Fe B B Fe Fe Fe Fe B B Fe Fe Fe Fe B B Fe Fe Fe Fe B B Zn La Zn La Zn La Zn La Zn La Zn La Zn La Zn La", "substrate_atoms": 36, "positions_from_the_learned_potential_A": [[1.69, 0.85, 6.75], [3.39, 4.23, 6.75], [4.23, 1.69, 6.75], [0.85, 3.39, 6.75], [0.0, 0.0, 7.81], [2.54, 2.54, 7.81], [4.23, 3.39, 8.87], [0.85, 1.69, 8.87], [1.69, 4.23, 8.87], [3.39, 0.85, 8.87], [2.54, 2.54, 9.92], [0.0, 0.0, 9.92], [1.69, 0.85, 10.98], [3.39, 4.23, 10.98], [4.23, 1.69, 10.98], [0.85, 3.39, 10.98], [0.0, 5.08, 12.04], [2.54, 2.54, 12.04], [4.23, 3.39, 13.09], [0.85, 1.69, 13.09], [1.69, 4.23, 13.09], [3.39, 0.85, 13.09], [2.54, 2.54, 14.15], [0.0, 5.08, 14.15], [1.69, 0.85, 15.21], [3.39, 4.23, 15.21], [4.23, 1.69, 15.21], [0.85, 3.39, 15.21], [0.0, 5.08, 16.26], [2.54, 2.54, 16.26], [4.23, 3.39, 17.32], [0.85, 1.69, 17.32], [1.69, 4.23, 17.32], [3.39, 0.85, 17.32], [2.54, 2.54, 18.38], [0.0, 5.08, 18.38], [0.0, 0.0, 33.57], [5.08, 2.54, 31.77], [0.0, 0.01, 29.82], [5.08, 2.55, 27.86], [5.08, 0.01, 25.89], [5.08, 2.54, 23.97], [5.07, 5.08, 22.06], [5.08, 2.54, 19.96], [2.54, 2.54, 33.57], [2.54, 0.0, 31.77], [2.54, 2.55, 29.82], [2.54, 0.01, 27.86], [2.54, 2.55, 25.89], [2.53, 0.01, 23.97], [2.54, 2.55, 22.06], [2.53, 5.08, 19.97]], "relaxed_positions_A": [[1.69, 0.85, 6.75], [3.39, 4.23, 6.75], [4.23, 1.69, 6.75], [0.85, 3.39, 6.75], [0.0, 0.0, 7.81], [2.54, 2.54, 7.81], [4.23, 3.39, 8.87], [0.85, 1.69, 8.87], [1.69, 4.23, 8.87], [3.39, 0.85, 8.87], [2.54, 2.54, 9.92], [0.0, 0.0, 9.92], [1.69, 0.85, 10.98], [3.39, 4.23, 10.98], [4.23, 1.69, 10.98], [0.85, 3.39, 10.98], [0.0, 5.08, 12.04], [2.54, 2.54, 12.04], [4.23, 3.39, 13.09], [0.85, 1.69, 13.09], [1.69, 4.23, 13.09], [3.39, 0.85, 13.09], [2.54, 2.54, 14.15], [0.0, 5.08, 14.15], [1.69, 0.85, 15.21], [3.39, 4.23, 15.21], [4.23, 1.69, 15.21], [0.85, 3.39, 15.21], [0.0, 5.08, 16.28], [2.54, 2.54, 16.28], [4.19, 3.43, 17.33], [0.89, 1.65, 17.33], [1.65, 4.19, 17.33], [3.43, 0.89, 17.33], [2.54, 2.54, 18.26], [0.0, 5.08, 18.26], [0.0, -0.0, 33.57], [5.08, 2.53, 31.77], [0.0, 0.0, 29.82], [5.08, 2.54, 27.86], [5.08, 0.0, 25.9], [5.08, 2.54, 23.94], [5.07, 5.08, 22.04], [5.08, 2.54, 19.95], [2.55, 2.54, 33.57], [2.54, -0.01, 31.77], [2.54, 2.54, 29.82], [2.54, 0.0, 27.86], [2.54, 2.54, 25.9], [2.54, 0.0, 23.94], [2.54, 2.55, 22.04], [2.54, 5.08, 19.95]], "largest_force_eV_per_A": 0.056}, "run_times": ["structure search with the learned potential PET-MAD and D3 (52 atoms): 161 s on 16 vCPUs (AMD EPYC).", "r²SCAN+rVV10 relaxation of a slab in our DFT code, 4 runs (36 to 52 atoms): 127 to 357 s each on 16 vCPUs (AMD EPYC, Intel Xeon).", "r²SCAN+rVV10 single point of a slab in our DFT code, 4 runs (36 to 52 atoms): 72 to 496 s each on 16 vCPUs (AMD EPYC, Intel Xeon).", "r²SCAN+rVV10 relaxation of a slab in our DFT code, 3 runs (16 to 52 atoms): 44 to 807 s each on 16 vCPUs (AMD EPYC).", "r²SCAN+rVV10 single point of a slab in our DFT code, 3 runs (16 to 52 atoms): 61 to 916 s each on 16 vCPUs (AMD EPYC)."]}